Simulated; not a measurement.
{"material": "amorphous SiO₂/largely crystalline HfO₂ with an oxide layer of Ba, at 3.6×10¹⁴ cations/cm²", "family": "thinner and thicker dipole layers between amorphous silica and largely crystalline hafnia", "design": {"dopant": "Ba", "codopant": null, "share": 50, "cations": 4}, "added_cations_1e14_per_cm2": {"Ba": 3.63}, "method": "Learned potentials made this structure. NEP89 quenched the two films, and PET-MAD relaxed them, and then, with every mass set to 25 u, melted the middle of the stack at 5000 K, held it at 3200 K for 4.5 ps, cooled it to 1400 K in 9 ps and then to 100 K, and relaxed it. r²SCAN at 500 eV (PAW, Γ point, dipole correction) then relaxed it for up to 12 steps, towards 0.12 eV/Å. Atoms tagged 0 stayed where the potentials put them, and those tagged 2 moved as one body. The undoped stacks' and crystalline oxides' values were calculated beforehand in the DFT code, with the same PAW files. A threshold shift is the vacuum step of a blank, which is the same stack with a layer of HfO₂, less this stack's. The blank's layer has as many cations as this one. What HSE06 adds to the blank is taken from a blank with eight. No cell was tested for whether bonds still join the silica to the hafnia.", "check_against_measurements": "At this dose the method failed its check. With La, Al and Y, mean shifts from the blank were 0.165 V off, where predicting no shift gives 0.166, though the three came out in the measured order. From the stack with no layer, which wasn't the check's zero, they were 0.05 V off. The measured values were interpolated or scaled from other doses, and the other elements and quantities are unchecked at this one. No measured shift was compared for Ba.", "limits": "There is no silicon channel, gate metal or fixed charge, and the layer was put at the interface by hand. The potentials have no explicit long-range electrostatics. PET-MAD's energies favour large dipoles more than r²SCAN's do, so it probably exaggerates differences between layers. The slab's free faces can set its gap. The melt's height is fixed by an assumed volume for each oxide, which the added thickness mostly repeats.", "note": "This is one small glass. Its step scatters from glass to glass by 0.6 to 1.2 V, depending on the layer, so only the mean of many is a prediction. A state's shares are as the DFT code divides it among the atoms, and another division would give other shares.", "zero_of_the_shifts": "The blank only adds HfO₂ to HfO₂, which should shift nothing, yet its vacuum step lies 0.21 ± 0.05 V from that of the stack with no layer, for an unknown cause. So the zero of these shifts is unsure by about that much, and those from the blank were mostly more negative than the measured ones.", "threshold_shift_of_all_cells_V": {"mean": -0.871, "standard_error": 0.087, "cells": 127, "mean_from_the_stack_with_no_layer": -0.658}, "r2SCAN": {"vacuum_step_hafnia_less_silica_eV": -0.389, "slab_gap_eV": 3.873, "highest_filled_state_shares": {"O": 0.95, "Si": 0.0, "Hf": 0.05, "Ba": 0.0}, "lowest_empty_state_shares": {"O": 0.6, "Si": 0.1, "Hf": 0.2, "Ba": 0.1}, "threshold_shift_V": -0.527, "largest_force_left_eV_per_angstrom": 0.109, "dopants": {"Ba": {"effective_coordination_number": 5.75, "oxygen_bond_angstrom": 2.707, "share_of_its_oxygens_on_Si": 0.32, "share_of_its_oxygens_on_Hf": 0.86}}, "Si_O_Si_bridges": 43, "oxygens_on_one_Si": 10, "O_O_bonds": 0}, "structure_from_the_learned_potentials": {"cell_angstrom": [10.5, 10.5, 28.0], "elements": "O Si O O O O O O Si Si O O O Si O O O Si O O Si O O O Si Si O Si Si Si Si O O O O O O Si Si O Si O Si O O O O O Si Si O O O Si O O O Si O O Si O Si O O Si Si O O O O O Hf O O O Hf O O O O O O O O O Hf O Hf O O O O O O O Hf O O O O O Hf O Hf O O O Hf O Hf Hf Hf O O O Hf O Hf Hf O O O Hf Hf O Hf O Hf O O Hf O O O Hf O Hf Hf Hf O Hf O O O Ba O O O Ba Ba Ba", "tags": "11000011000111110101000110110001100010001001010111000100100101010110100021211122221122221212212211122111121222221212111121122122212211111212211111111111", "positions_angstrom": [[9.403, 3.842, 12.035], [0.779, 1.319, 9.225], [7.84, 9.416, 5.586], [8.157, 5.403, 7.376], [1.144, 0.239, 5.833], [3.814, 4.537, 5.574], [6.428, 8.989, 10.409], [6.772, 0.948, 9.665], [5.002, 1.686, 6.109], [2.759, 5.348, 6.536], [5.724, 2.92, 5.363], [2.781, 6.843, 11.927], [4.35, 10.4, 9.55], [3.73, 1.195, 10.364], [6.908, 4.499, 11.804], [6.126, 6.975, 11.984], [7.448, 3.324, 8.884], [8.346, 5.051, 12.356], [1.737, 1.59, 7.955], [3.953, 1.052, 11.923], [8.158, 5.497, 5.748], [0.932, 2.723, 5.635], [3.029, 6.828, 5.955], [9.462, 4.865, 9.654], [9.394, 7.775, 11.445], [9.995, 9.21, 8.639], [8.309, 8.69, 12.239], [10.338, 4.014, 10.714], [6.322, 9.556, 6.152], [4.019, 7.942, 6.57], [8.679, 4.283, 8.426], [5.231, 5.561, 9.952], [9.781, 8.516, 10.067], [1.177, 5.092, 6.435], [6.14, 9.698, 7.77], [0.122, 8.522, 5.59], [3.908, 2.727, 14.519], [4.744, 5.787, 8.432], [5.435, 4.437, 5.817], [9.903, 0.354, 8.688], [5.614, 5.502, 11.55], [5.652, 0.36, 5.492], [0.051, 3.935, 6.213], [0.31, 7.552, 12.191], [9.838, 3.474, 7.608], [4.729, 2.514, 9.938], [8.956, 8.503, 7.626], [2.055, 0.88, 10.219], [3.777, 3.585, 15.895], [6.133, 2.318, 9.03], [4.578, 7.365, 8.007], [5.369, 8.294, 5.738], [9.338, 4.465, 5.259], [6.672, 8.492, 11.949], [8.583, 6.984, 5.348], [2.973, 9.179, 6.48], [0.183, 2.572, 10.072], [1.333, 9.26, 6.437], [5.412, 1.902, 7.654], [1.034, 5.041, 11.034], [9.041, 8.372, 6.004], [5.961, 9.282, 13.121], [1.845, 1.586, 6.335], [8.7, 6.336, 11.416], [5.596, 4.886, 7.379], [1.326, 6.221, 12.115], [5.933, 10.075, 9.323], [3.397, 1.702, 5.926], [5.124, 3.891, 16.702], [3.217, 5.222, 8.119], [0.969, 8.95, 7.994], [6.674, 5.241, 5.118], [6.511, 7.741, 22.455], [3.068, 5.008, 15.653], [10.467, 6.002, 22.828], [1.441, 1.481, 18.541], [10.056, 7.73, 18.499], [6.781, 3.003, 18.828], [2.409, 9.498, 22.876], [5.214, 9.49, 22.825], [2.728, 4.243, 21.052], [0.008, 4.254, 20.865], [4.449, 7.99, 17.078], [5.176, 1.031, 17.522], [2.41, 5.992, 22.87], [7.984, 0.744, 21.064], [6.51, 0.741, 22.452], [7.656, 9.494, 22.882], [8.317, 4.187, 18.616], [0.014, 0.745, 20.868], [6.837, 9.935, 15.802], [10.46, 2.505, 22.819], [2.734, 0.743, 21.06], [2.807, 2.534, 16.716], [5.264, 7.735, 20.867], [7.986, 7.748, 21.071], [5.314, 8.717, 15.117], [9.437, 2.597, 19.197], [4.563, 4.954, 12.621], [5.257, 4.24, 20.859], [2.404, 2.497, 22.87], [3.661, 7.751, 14.401], [6.911, 0.184, 17.603], [9.238, 9.435, 19.31], [3.394, 0.994, 18.397], [0.016, 7.759, 20.876], [4.255, 10.441, 14.54], [7.98, 4.249, 21.059], [3.848, 5.992, 21.342], [7.651, 2.494, 22.87], [9.098, 5.998, 21.355], [1.26, 4.246, 22.448], [2.79, 1.011, 15.18], [5.263, 0.737, 20.864], [8.835, 0.762, 17.22], [5.213, 5.986, 22.82], [5.555, 7.406, 18.713], [4.092, 5.937, 19.188], [2.566, 8.536, 17.726], [8.063, 6.076, 15.747], [5.209, 2.493, 22.818], [9.22, 7.428, 16.63], [1.256, 0.318, 14.246], [1.266, 7.748, 22.458], [1.26, 0.747, 22.453], [3.474, 9.506, 19.193], [3.849, 9.494, 21.347], [7.656, 5.991, 22.88], [9.094, 2.498, 21.345], [9.297, 5.925, 19.209], [10.466, 9.506, 22.839], [3.844, 2.494, 21.341], [6.429, 7.046, 15.341], [6.655, 5.76, 18.389], [6.654, 9.014, 18.578], [3.32, 5.916, 13.882], [0.609, 9.381, 17.661], [6.506, 4.242, 22.447], [10.202, 0.662, 18.694], [9.102, 9.498, 21.359], [2.734, 7.746, 21.064], [5.225, 4.158, 18.673], [3.794, 2.797, 19.244], [8.556, 4.43, 16.713], [2.801, 10.31, 16.78], [5.843, 1.706, 13.291], [1.392, 6.975, 18.208], [8.419, 5.467, 13.895], [1.369, 5.584, 13.592], [9.609, 9.758, 15.248], [2.692, 9.377, 12.473], [1.462, 4.255, 18.588]]}, "structure_after_r2SCAN": {"cell_angstrom": [10.5, 10.5, 28.0], "elements": "O Si O O O O O O Si Si O O O Si O O O Si O O Si O O O Si Si O Si Si Si Si O O O O O O Si Si O Si O Si O O O O O Si Si O O O Si O O O Si O O Si O Si O O Si Si O O O O O Hf O O O Hf O O O O O O O O O Hf O Hf O O O O O O O Hf O O O O O Hf O Hf O O O Hf O Hf Hf Hf O O O Hf O Hf Hf O O O Hf Hf O Hf O Hf O O Hf O O O Hf O Hf Hf Hf O Hf O O O Ba O O O Ba Ba Ba", "tags": "11000011000111110101000110110001100010001001010111000100100101010110100021211122221122221212212211122111121222221212111121122122212211111212211111111111", "positions_angstrom": [[9.5, 3.904, 12.055], [0.79, 1.33, 9.239], [7.84, 9.416, 5.586], [8.157, 5.403, 7.376], [1.144, 0.239, 5.833], [3.814, 4.537, 5.574], [6.454, 9.007, 10.43], [6.79, 0.949, 9.642], [5.002, 1.686, 6.109], [2.759, 5.348, 6.536], [5.724, 2.92, 5.363], [2.848, 6.893, 11.863], [4.37, 10.41, 9.584], [3.754, 1.212, 10.398], [7.0, 4.542, 11.798], [6.17, 6.988, 11.984], [7.448, 3.324, 8.884], [8.422, 5.098, 12.383], [1.737, 1.59, 7.955], [3.98, 1.082, 11.954], [8.158, 5.497, 5.748], [0.932, 2.723, 5.635], [3.029, 6.828, 5.955], [9.448, 4.878, 9.652], [9.425, 7.828, 11.462], [9.995, 9.21, 8.639], [8.323, 8.712, 12.267], [10.379, 4.063, 10.696], [6.322, 9.556, 6.152], [4.019, 7.942, 6.57], [8.679, 4.283, 8.426], [5.284, 5.565, 9.935], [9.748, 8.545, 10.062], [1.177, 5.092, 6.435], [6.14, 9.698, 7.77], [0.122, 8.522, 5.59], [4.08, 2.748, 14.69], [4.744, 5.787, 8.432], [5.435, 4.437, 5.817], [9.903, 0.354, 8.688], [5.685, 5.509, 11.535], [5.652, 0.36, 5.492], [0.051, 3.935, 6.213], [0.387, 7.642, 12.128], [9.838, 3.474, 7.608], [4.738, 2.527, 9.93], [8.956, 8.503, 7.626], [2.075, 0.912, 10.23], [3.792, 3.694, 15.989], [6.136, 2.318, 9.032], [4.578, 7.365, 8.007], [5.369, 8.294, 5.738], [9.338, 4.465, 5.259], [6.681, 8.517, 11.982], [8.583, 6.984, 5.348], [2.973, 9.179, 6.48], [0.205, 2.607, 10.062], [1.333, 9.26, 6.437], [5.412, 1.902, 7.654], [1.072, 5.121, 10.932], [9.041, 8.372, 6.004], [5.963, 9.292, 13.164], [1.845, 1.586, 6.335], [8.784, 6.372, 11.438], [5.596, 4.886, 7.379], [1.38, 6.292, 12.027], [5.947, 10.076, 9.334], [3.397, 1.702, 5.926], [5.018, 4.167, 16.895], [3.217, 5.222, 8.119], [0.969, 8.95, 7.994], [6.674, 5.241, 5.118], [6.442, 8.01, 22.619], [3.033, 5.039, 15.55], [10.398, 6.272, 22.992], [1.387, 1.707, 18.687], [9.996, 7.979, 18.659], [6.694, 3.276, 18.991], [2.34, 9.768, 23.039], [5.145, 9.76, 22.988], [2.659, 4.513, 21.215], [-0.06, 4.524, 21.029], [4.386, 8.188, 17.176], [5.136, 1.229, 17.625], [2.341, 6.262, 23.033], [7.915, 1.014, 21.228], [6.441, 1.011, 22.615], [7.587, 9.764, 23.045], [8.219, 4.46, 18.792], [-0.054, 1.015, 21.032], [6.793, 10.126, 15.809], [10.391, 2.775, 22.983], [2.665, 1.013, 21.224], [2.792, 2.671, 16.807], [5.196, 8.005, 21.03], [7.918, 8.018, 21.234], [5.295, 8.742, 15.257], [9.372, 2.866, 19.337], [4.614, 4.939, 12.572], [5.188, 4.51, 21.023], [2.335, 2.767, 23.034], [3.789, 7.712, 14.377], [6.864, 0.361, 17.617], [9.172, 9.701, 19.462], [3.352, 1.239, 18.513], [-0.052, 8.029, 21.039], [4.212, 10.425, 14.642], [7.912, 4.519, 21.222], [3.779, 6.262, 21.506], [7.582, 2.764, 23.034], [9.03, 6.268, 21.518], [1.191, 4.516, 22.612], [2.825, 1.111, 15.282], [5.194, 1.006, 21.028], [8.785, 0.99, 17.338], [5.144, 6.256, 22.984], [5.485, 7.648, 18.895], [3.989, 6.217, 19.34], [2.51, 8.756, 17.904], [8.198, 6.249, 15.769], [5.14, 2.763, 22.981], [9.275, 7.621, 16.725], [1.308, 0.426, 14.328], [1.197, 8.018, 22.622], [1.192, 1.017, 22.617], [3.441, 9.744, 19.338], [3.781, 9.763, 21.511], [7.587, 6.261, 23.043], [9.025, 2.768, 21.509], [9.221, 6.198, 19.366], [10.397, 9.776, 23.003], [3.775, 2.764, 21.504], [6.528, 7.168, 15.506], [6.576, 6.007, 18.685], [6.63, 9.199, 18.599], [3.358, 5.913, 13.802], [0.558, 9.612, 17.828], [6.437, 4.512, 22.611], [10.129, 0.934, 18.862], [9.034, 9.768, 21.523], [2.666, 8.016, 21.227], [5.137, 4.428, 18.856], [3.722, 3.035, 19.39], [8.466, 4.67, 16.867], [2.742, 10.499, 16.916], [5.908, 1.541, 13.43], [1.322, 7.207, 18.387], [8.474, 5.532, 13.92], [1.389, 5.64, 13.495], [9.687, 9.976, 15.444], [2.741, 9.421, 12.568], [1.391, 4.479, 18.752]]}, "run_times": ["melt and quench of 2 cells with the learned potential PET-MAD, 64 runs (152 atoms): 2,449 to 5,325 s each on 4 vCPUs (AMD EPYC, Intel Xeon).", "r²SCAN relaxation, 127 runs (152 atoms): 85 to 1,193 s each on 16 vCPUs (AMD EPYC, Intel Xeon).", "HSE06 single point, 4 runs (152 atoms): 328 to 542 s each on 16 vCPUs (AMD EPYC)."]}